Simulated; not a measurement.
{"formula": "Al10Ge2O19", "space_group": "Cmc2_1", "property": "surface energy and band edges", "of": {"face": "(0 4 1)", "terminations": ["half a plane of O, with 2 Al (out of Al4GeO3) at 0.82 Å, 2 Al (out of Al2Ge) at 1.08 Å, O at 1.31 Å, O at 1.51 Å and 2 O at 1.86 Å beneath it as cut", "2 O, with Ge (out of Al2Ge) at 0.62 Å, Al2GeO3 (out of Al4GeO3) at 0.78 Å, O at 1.27 Å, half a plane of O at 1.65 Å and 3 O at 2.25 Å beneath it as cut"]}, "method": {"name": "r²SCAN on a slab", "program": "dft"}, "notes": ["The cut isn't flat, but goes round some atoms.", "The cut breaks 7.8 Al–O (1.69 to 1.94 Å) and 1.6 Ge–O (1.72 to 2.13 Å) bonds per nm², for the two new faces together.", "The slab's two sides differ, so its energy and stress are their means, and any pair of numbers is in the order of the terminations.", "The slab is bare and stoichiometric. A learned potential (PET-OMat) chose its cut.", "The remaining notes are on the crystal's structure and ground state.", "The gap in r²SCAN is typically 20 to 30% too narrow, by our tests."], "caution": "Some of these results are doubtful; see the notes after them.", "values": {"mean_surface_energy_J_per_m2": null, "ionisation_energy_eV": null, "electron_affinity_eV": null}, "structure": {"cell": {"a": 5.866, "b": 30.504, "c": 7.754}, "sites": [["Al", "4a", 0, 0.0236, 0], ["Al", "4a", 0, 0.0986, 0.3449], ["Al", "4a", 0, 0.2767, 0.0299], ["Al", "4a", 0, 0.3557, 0.3635], ["Al", "4a", 0, 0.4016, 0.8438], ["Al", "4a", 0, 0.4716, 0.5138], ["Al", "8b", 0.2431, 0.4411, 0.1712], ["Al", "8b", 0.2472, 0.3147, 0.6992], ["Ge", "4a", 0, 0.118, 0.9658], ["Ge", "4a", 0, 0.2552, 0.3871], ["O", "4a", 0, 0.0257, 0.6053], ["O", "4a", 0, 0.0758, 0.1267], ["O", "4a", 0, 0.0982, 0.7579], ["O", "4a", 0, 0.1535, 0.2719], ["O", "4a", 0, 0.2254, 0.139], ["O", "4a", 0, 0.282, 0.5899], ["O", "4a", 0, 0.3033, 0.2409], ["O", "4a", 0, 0.3428, 0.8011], ["O", "4a", 0, 0.4022, 0.2446], ["O", "4a", 0, 0.4275, 0.6506], ["O", "4a", 0, 0.4753, 0.0988], ["O", "8b", 0.2447, 0.1524, 0.9885], ["O", "8b", 0.2468, 0.0893, 0.4586], ["O", "8b", 0.2463, 0.2764, 0.8996], ["O", "8b", 0.249, 0.468, 0.3876]], "relaxed_in": "r²SCAN", "starting_structure": "a calculated one from the Materials Project", "slab": {"atoms": 186, "thickness_A": 16.3, "surface_cell": {"a": 5.87, "b": 21.95, "gamma": 97.7}}}, "ground_state": {"method": "r²SCAN", "program": "dft", "energy_above_hull_meV_per_atom": 67, "magnetic_order": "none"}, "notes_on_the_results": {"notes": ["As cut, the slab has an electric field inside, from a polar cut or from charge that passes between its sides, and it wasn't relaxed. Another termination of this face needn't have one. Such a field tilts a slab's levels, and makes its energy depend on its thickness. So its figures are unreliable, and none is given as a value."], "on_the_method": {"known_error": "None applies, since it gives no value."}}, "run_times": {"this_property": ["The learned potential PET-OMat, first guess at the structure, which DFT may not use (62 atoms): 29 s on 4 vCPUs (AMD EPYC).", "The learned potential PET-OMat, screening and relaxations of candidate slabs, 6 runs: from 4.2 min (at most 128 atoms, 1 face) to 12 min (at most 200 atoms, 7 faces) on 16 vCPUs, summing to 45 min.", "r²SCAN single point, 20 runs: from 14 s (62 atoms, 24 k-points) to 12 min (186 atoms, 40 k-points, cell with vacuum) on 16 vCPUs (AMD EPYC), summing to 74 min.", "r²SCAN single point (62 atoms, 6 k-points, cell with vacuum): 39 s on 4 vCPUs (AMD EPYC).", "r²SCAN single point, 2 runs (62 atoms): 29 s (32 k-points) and 5.2 min (400 k-points) on 16 vCPUs.", "r²SCAN single point, 2 runs (62 atoms): 7 s (350 k-points) and 7 s (360 k-points) on one H100 GPU.", "r²SCAN single point, 2 runs: 71 s (62 atoms, 30 k-points) and 3.0 min (124 atoms, 6 k-points, cell with vacuum) on 4 vCPUs (Intel Xeon 6975P-C).", "r²SCAN relaxation in a fixed cell (124 atoms, 6 k-points, cell with vacuum, 7 steps): 6 s on one H100 GPU.", "r²SCAN relaxation in a fixed cell, 3 runs (cell with vacuum): from 24 s (62 atoms, 9 k-points, 7 steps) to 2.7 min (186 atoms, 6 k-points, 7 steps) on 16 vCPUs (AMD EPYC), summing to 4.3 min.", "r²SCAN single point with band energies, 3 runs: from 13 s (62 atoms, 15 k-points, bands at 1 k-point) to 4.4 min (186 atoms, 6 k-points, bands at 14 k-points, cell with vacuum) on 16 vCPUs (AMD EPYC), summing to 6.6 min.", "HSE06 single point (62 atoms, 15 k-points): 34 s on 32 vCPUs (AMD EPYC).", "HSE06 single point, 2 runs (cell with vacuum): 64 s (62 atoms, 6 k-points) and 95 s (124 atoms, 2 k-points) on 16 vCPUs (AMD EPYC).", "Together these used 38 vCPU-hours and 20 s of an H100.", "These runs were for 8 cuts of its faces together."]}}